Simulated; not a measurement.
{"formula": "RbNaTl2Br8", "space_group": "I-4", "property": "Bader charges", "method": {"name": "r²SCAN+rVV10, with Bader's analysis of the density", "program": "our DFT code", "known_error": "In our tests on over 100 crystals, our DFT code's and VASP's mean charges of an element differed by 0.01 e in the median, and by about 0.3 e at most, in perchlorates, where our DFT code's match a calculation with all the electrons."}, "notes": ["A Bader charge is not an oxidation state: in a salt it's usually smaller, and in an alloy it also counts how the atoms share the space.", "Our own script averages the atoms' charges, and gives any maximum of the density on a bond between two like atoms of a non-metal or metalloid to those atoms.", "The values leave out spin–orbit coupling.", "The remaining notes are on the crystal's structure and ground state.", "The gap of a halide in r²SCAN+rVV10 is typically 25 to 35% too narrow, by our tests."], "structure": {"cell": {"a": 7.124, "c": 16.105}, "sites": [["Rb", "2a", 0, 0, 0], ["Na", "2c", 0, 0.5, 0.25], ["Tl", "2b", 0, 0, 0.5], ["Tl", "2d", 0, 0.5, 0.75], ["Br", "8g", 0.1659, 0.25, 0.4077], ["Br", "8g", 0.1817, 0.7611, 0.8308]], "relaxed_in": "r²SCAN+rVV10", "starting_structure": "a calculated one from the Alexandria database"}, "values": {"mean_charges_e": {"Rb": 0.84, "Na": 0.9, "Tl": 1.12, "Br": -0.5}, "mean_basin_volumes_Å3": {"Rb": 26.7, "Na": 10.9, "Tl": 22.4, "Br": 39.8}}, "ground_state": {"method": "r²SCAN+rVV10", "program": "our DFT code", "energy_above_hull_meV_per_atom": 23, "magnetic_order": "none"}, "run_times": {"this_property": ["Our DFT code, r²SCAN+rVV10 single point with Bader charges (12 atoms, 128 k-points): 56 s on 4 vCPUs (Intel Xeon)."]}}